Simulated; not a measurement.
{"formula": "Ce4Ga2O4S5", "space_group": "P1", "property": "electric field gradients and quadrupole couplings", "method": {"name": "r²SCAN", "program": "dft", "known_error": "In our tests on 74 crystals, none a known magnet or with a U, 83 quadrupole couplings lay typically 10% from the measured ones, but small ones can be far off, and in four salts with nearly degenerate d orbitals Fe's Mössbauer splittings were mostly 1.6 to 3 times too large."}, "notes": ["The gradients are for atoms at rest. Vzz is the tensor's principal value of largest size. A coupling is the size of eQVzz/h, for the isotope's tabulated quadrupole moment Q (Stone, IAEA, INDC(NDS)-0833, 2021). A site's number counts its element's sites in the structure's order.", "Spin–orbit coupling is left out, which can move the gradients at and beside Ce. In our tests it moved some heavy elements' by next to nothing, and Bi's in Bi₂Se₃ by over half.", "The gradients are those of the magnetic state, whose order, uneven filling of the orbitals or slight distortion can give a site a gradient or an asymmetry that the structure's symmetry forbids. Where it makes a site's atoms differ, the largest is given. An NQR line leaves out the hyperfine field of that order, which would split it.", "The remaining notes are on the crystal's structure and ground state.", "r²SCAN leaves the 4f electron of trivalent Ce at the Fermi level, which can make an insulator a metal. A partly filled 4f shell has several states in r²SCAN, and a calculation can end in one that is up to 0.1 eV per atom above the lowest.", "r²SCAN can give a metal moments that are too large, or that the real one lacks, and can choose the wrong order."], "caution": "The crystal's structure or ground state is in some doubt; see the notes after the results.", "values": {"sites": {"Ce1": {"Vzz_1e21_V_per_m2": null}, "Ce2": {"Vzz_1e21_V_per_m2": null}, "Ce3": {"Vzz_1e21_V_per_m2": null}, "Ce4": {"Vzz_1e21_V_per_m2": null}, "Ga1": {"Vzz_1e21_V_per_m2": 7.31, "asymmetry": 0.31, "Vzz_axis": "at 77° to its shortest bond (to S)", "isotope": "69Ga", "quadrupole_coupling_size_MHz": 30.2, "highest_NQR_line_MHz": 15.4}, "Ga2": {"Vzz_1e21_V_per_m2": -6.94, "asymmetry": 0.53, "Vzz_axis": "at 24° to its shortest bond (to S)", "isotope": "69Ga", "quadrupole_coupling_size_MHz": 28.7, "highest_NQR_line_MHz": 15.0}, "O1": {"Vzz_1e21_V_per_m2": 0.73, "asymmetry": 0.38, "isotope": "17O", "quadrupole_coupling_size_MHz": 0.452, "highest_NQR_line_MHz": 0.132}, "O2": {"Vzz_1e21_V_per_m2": 0.72, "asymmetry": 0.32, "isotope": "17O", "quadrupole_coupling_size_MHz": 0.443, "highest_NQR_line_MHz": 0.13}, "O3": {"Vzz_1e21_V_per_m2": 0.75, "asymmetry": 0.45, "isotope": "17O", "quadrupole_coupling_size_MHz": 0.465, "highest_NQR_line_MHz": 0.134}, "O4": {"Vzz_1e21_V_per_m2": 0.76, "asymmetry": 0.25, "isotope": "17O", "quadrupole_coupling_size_MHz": 0.47, "highest_NQR_line_MHz": 0.139}, "S1": {"Vzz_1e21_V_per_m2": -8.89, "asymmetry": 0.71, "isotope": "33S", "quadrupole_coupling_size_MHz": 14.9, "highest_NQR_line_MHz": 8.07}, "S2": {"Vzz_1e21_V_per_m2": 5.23, "asymmetry": 0.42, "isotope": "33S", "quadrupole_coupling_size_MHz": 8.78, "highest_NQR_line_MHz": 4.51}, "S3": {"Vzz_1e21_V_per_m2": 7.55, "asymmetry": 0.11, "isotope": "33S", "quadrupole_coupling_size_MHz": 12.7, "highest_NQR_line_MHz": 6.34}, "S4": {"Vzz_1e21_V_per_m2": 7.68, "asymmetry": 0.14, "isotope": "33S", "quadrupole_coupling_size_MHz": 12.9, "highest_NQR_line_MHz": 6.47}, "S5": {"Vzz_1e21_V_per_m2": 4.81, "asymmetry": 0.54, "isotope": "33S", "quadrupole_coupling_size_MHz": 8.08, "highest_NQR_line_MHz": 4.23}}}, "structure": {"cell": {"a": 3.897, "b": 7.871, "c": 9.594, "alpha": 101.66, "beta": 101.71, "gamma": 90.27}, "sites": [["Ce", "1a", 0, 0, 0], ["Ce", "1a", 0.0035, 0.4969, 0.0076], ["Ce", "1a", 0.3655, 0.6772, 0.7259], ["Ce", "1a", 0.3683, 0.1862, 0.7269], ["Ga", "1a", 0.0199, 0.2522, 0.366], ["Ga", "1a", 0.6859, 0.7333, 0.365], ["O", "1a", 0.433, 0.9611, 0.8609], ["O", "1a", 0.439, 0.4652, 0.8702], ["O", "1a", 0.9339, 0.7133, 0.8647], ["O", "1a", 0.9367, 0.2133, 0.8652], ["S", "1a", 0.1787, 0.5707, 0.3626], ["S", "1a", 0.5764, 0.2705, 0.1446], ["S", "1a", 0.5711, 0.7973, 0.1448], ["S", "1a", 0.7909, 0.9064, 0.5844], ["S", "1a", 0.7961, 0.3863, 0.5872]], "relaxed_in": "r²SCAN", "starting_structure": "a calculated one from the Materials Project"}, "ground_state": {"method": "r²SCAN", "program": "dft", "energy_above_hull_meV_per_atom": 43, "magnetic_order": "ferromagnetic", "kind_of_order_is_decided_in_this_method": false}, "notes_on_the_results": {"notes": ["In 10²¹ V/m², Vzz comes out as +9.65 (asymmetry 0.03) at Ce1, +5.43 (asymmetry 0.65) at Ce2, +6.91 (asymmetry 0.42) at Ce3 and +8.64 (asymmetry 0.33) at Ce4. That isn't given as a value, since the f shell may be partly filled, and this calculation can't be relied on for which of its orbitals are filled.", "By Löwdin's projections, Ga1's p orbital along the axis of Vzz holds 0.36 electrons, and the two across it 0.54 each on average; Ga2's p orbital along the axis of Vzz holds 0.62 electrons, and the two across it 0.54 each on average. These counts move charge from anions to cations, so they compare only between sites with like neighbours, and to about 0.03 electron. In our tests an imbalance of under 0.2 electron followed the gradient poorly.", "At O1, O2, O3, O4, S1, S2, S3, S4 and S5, a coarser mesh of k-points may change the gradient by up to a quarter, or by 0.04 × 10²¹ V/m² where it is small.", "The remaining notes are on the crystal's structure and ground state.", "The magnetic order is undecided, since the lowest states are too close to rank with confidence."]}, "run_times": {"this_property": ["r²SCAN single point with electric field gradients, with its SCF unconverged, 4 runs (15 atoms, spin-polarised): from 19 min (384 k-points) to 52 min (672 k-points) on 16 vCPUs (Intel Xeon), summing to 2.4 h.", "r²SCAN single point with electric field gradients, 2 runs (15 atoms, spin-polarised): 40 min (384 k-points) and 73 min (672 k-points) on 32 vCPUs (Intel Xeon).", "r²SCAN single point, with its SCF unconverged (15 atoms, 416 k-points, spin-polarised): 28 min on 16 vCPUs (Intel Xeon).", "r²SCAN single point (15 atoms, 416 k-points, spin-polarised): 64 min on 32 vCPUs (Intel Xeon).", "Together these used 139 vCPU-hours."]}}